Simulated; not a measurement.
{"formula": "MnSiO3", "space_group": "P2_1/c", "property": "barrier to an ion's migration", "of": {"ion": "Mn", "charge": 2, "mechanism": "interstitial", "path": "the easiest"}, "method": {"name": "r²SCAN+U (U = 1.7 eV on Mn) in a supercell, on paths from nudged elastic bands in the learned potential PET-OMat", "program": "The DFT code, with UPET 0.3.1 and ASE 3.30 for the paths", "known_error": "For insulators' own interstitials we have compared only four barriers with measurements, and plain r²SCAN was 0.2 to 0.4 eV too low for F in three fluorites, and 0.06 for Ag in AgBr; the highest of those barriers is about 1.0 eV; none of those tests was on a magnet."}, "notes": ["The barrier is the least energy, above the lowest form of one isolated interstitial, at which the hops that were found join into an endless path. The energy to make the interstitial, its binding to other defects, and zero-point motion are left out.", "The potential's own figures, the hops' lengths and the size corrections come from structures that the learned potential PET-OMat relaxed and DFT didn't. The potential was trained on PBE, and has no notion of charge.", "Each energy has its own size correction, for the strain between the defect and its periodic copies, which the potential finds in a cell of 320 atoms. By a sum over point charges, the charge's interaction with its copies makes the barrier too low by about 0.5 eV divided by the static permittivity, which wasn't calculated.", "An element's sites are numbered in the order in which the structure lists them.", "The search follows a limited number of forms and hops, and can miss a lower path.", "Fixed settings of the search for hops, unless a run says otherwise: BFGS relaxes the defect's forms to 0.015 eV/Å or for 150 steps, whichever comes first. Each hop is first relaxed halfway along, in up to 5 of the roomiest ways past the atoms in between. Only hops that may bear on a barrier, and a few more, get a band, by one of those ways. Another way gets one only if its middle lies below that band's top, so a lower way can be missed. A band starts with 5 to 9 images between its ends, and has springs of 1 eV/Å² and the improved tangent. FIRE moves it to 0.3 eV/Å or for 25 steps, and then, with its top image climbing and looser limits for the others, to 0.04 eV/Å or for 80 steps. A band that passes a resting place is split there. A top image that hasn't settled is then moved on its own, by BFGS. A hop is given up if its ends relax to other places, if over 0.12 eV/Å is left on its top image, or if an atom jumps over 2.2 Å between images. In a larger cell BFGS relaxes each form and saddle to 0.01 eV/Å or for 110 steps, with a saddle kept from moving along its unstable mode, or along its band if none is found. It counts as lost there if its fastest atom's distance to one of its 4 nearest neighbours changes by over 0.3 Å. Any band still running 120 minutes into the search is stopped, and so is any relaxation at 180 minutes.", "Fixed settings of the denser bands in PET-OMat: up to 12 hops that still have no saddle, and may decide the easiest path or the barrier that was asked for, get such bands from two starts, and keep the lower. Those have 7 to 35 images between their ends, whatever number the run has set, and springs of 5 eV/Å². FIRE moves them whole for up to 250 steps, and only then do their top images climb, by BFGS. They are given up 220 minutes into the search, and in this potential the search's other two limits on time are 180 minutes longer than usual.", "Fixed settings of DFT's correction of a hop: it takes up to 10 quasi-Newton steps, which start from the potential's force constants and move no atom over 0.2 Å. They end once the next is predicted to change the energy by under 0.02 eV, or 0.06 after the last that is allowed, and that change is added. A saddle whose first forces reach 0.15 eV/Å (rms) is also tested by a step off it, if any step is left.", "The remaining notes are on the crystal's structure and ground state.", "The measured crystal that matches it was made under high pressure, and may be only metastable at normal pressure.", "In our tests on oxides of divalent Mn or Ni, the gap in r²SCAN with a U was mostly too narrow, by up to 1.8 eV.", "r²SCAN+U can choose the wrong magnetic order, or give one to a crystal that really has none."], "caution": "Some of these results are doubtful; see the notes after them.", "values": {"barrier_eV": 1.68, "path_crosses_the_crystal": "along [101]", "hops_calculated_in_DFT": [{"between": "two like forms of the interstitial", "atoms_move_by_Å": [3.46, 1.76, 1.76], "saddle_above_the_lowest_form_eV": 1.61}, {"between": "two like forms of the interstitial", "atoms_move_by_Å": [3.26, 1.11, 1.11], "saddle_above_the_lowest_form_eV": 1.68}], "neighbours_of_the_ion_that_moves_farthest": {"at_the_limiting_saddle": "3 O at 1.95 to 2.25 Å, 1 more O at 2.30 Å and 2 Si at 2.44 Å", "nearest_other_atom_there": "O at 2.70 Å", "nearest_O_there_had_they_not_moved": "1.78 to 2.31 Å"}, "size_correction_in_the_barrier_eV": 0.11, "by_the_learned_potential_alone": {"barrier_eV": 1.67, "energies_along_the_limiting_hop_without_size_correction_eV": [0.0, 0.3, 1.03, 1.56, 1.05, 0.33, 0.02], "limiting_hop_bows_by_Å": 0.1}}, "structure": {"cell": {"a": 9.616, "b": 9.234, "c": 5.318, "beta": 102.89}, "sites": [["Mn", "4e", 0.2481, 0.0122, 0.4797], ["Mn", "4e", 0.249, 0.649, 0.4836], ["Si", "4e", 0.0505, 0.1653, 0.8004], ["Si", "4e", 0.4552, 0.1628, 0.2414], ["O", "4e", 0.1013, 0.213, 0.1081], ["O", "4e", 0.1225, 0.6593, 0.77], ["O", "4e", 0.1297, 0.0182, 0.7548], ["O", "4e", 0.3722, 0.6615, 0.1945], ["O", "4e", 0.3801, 0.0071, 0.2187], ["O", "4e", 0.3968, 0.2404, 0.4792]], "relaxed_in": "r²SCAN+U (U = 1.7 eV on Mn)", "starting_structure": "a measured one from the Crystallography Open Database"}, "ground_state": {"method": "r²SCAN+U", "program": "dft", "energy_above_hull_meV_per_atom": 0, "magnetic_order": "antiferromagnetic"}, "notes_on_the_results": {"notes": ["The supercell has 80 atoms and repeats every 9.9 Å, with the crystal's lattice held. The interstitial is made by adding Mn²⁺, against a uniform background charge, so no polaron goes with it.", "As the potential relaxes it, without DFT, the interstitial is a pair of Mn atoms 2.80 Å apart, in place of one on a site of Mn1.", "The supercell's net moment is 5.0 μB with the interstitial at rest, and 5.0 at the saddle, where the moving Mn has 3.9. Each was started from one pattern of spins, and other states of the spins or orbitals, which weren't searched, could shift the barrier. Hops that differ only in the spins of their two sites count as one, so another of them may be lower.", "On the potential's interstitial and saddle, r²SCAN+U found forces of 0.18 eV/Å (rms). Relaxing them in r²SCAN+U moved atoms by up to 0.07 Å. That took 1 step for the interstitial and 1 step for the saddle.", "Of 13 candidate hops, the potential has a finished band for 12. With no correction for the cell's size, it has the limiting hop's top at 1.56 eV. The lowest hops that this calculation left to the potential are one in which 3 atoms move together, by 3.95, 1.11 and 1.11 Å, with its top at 1.86 eV; one in which 3 atoms move together, by 5.71, 1.76 and 1.76 Å, at 2.32 eV by a path that bows 2.5 Å; one in which 3 atoms move together, by 4.39, 1.76 and 1.11 Å, at 2.54 eV. Those with no finished band include one in which 3 atoms move, by 5.12, 1.11 and 1.11 Å, whose roughly relaxed middle lies at 2.62 eV.", "By the potential alone, on structures that it relaxed and with its size corrections, joining hops into one network in the ac plane takes 0.30 eV more than its own easiest path.", "No barrier is given for all three directions, since DFT moves the saddle's atoms so far from the learned potential's places that it may be another one.", "For such a defect a potential can be much farther from DFT than for a simple ion in a salt. To the potential this lattice is squeezed, with a mean pressure of 3.7 GPa, which can shift its own values. PET-OMat learned the oxides and fluorides of Mn with a Hubbard U. PET-OMat takes no spins as input, and learned mostly from parallel ones.", "In the supercell the potential has 1.56 eV for the saddle that limits its own easiest path, and on the same structures, with no atom moved, a second potential, MACE-MPA-0, has 1.47 eV."]}, "run_times": {"this_property": ["The learned potential PET-OMat, relaxations and nudged elastic bands for an interstitial's hops, then single points of the smaller cell in MACE-MPA-0 (81 atoms, at least 12 paths, minima and saddles relaxed again with 321 atoms): 90 min on 16 vCPUs (AMD EPYC).", "The learned potential PET-OMat, finite-difference Hessian to precondition DFT's steps, 3 runs (81 atoms): 61 to 68 s each on 4 vCPUs (AMD EPYC), summing to 3.2 min.", "r²SCAN+U single point, 8 runs (81 atoms, 1 k-point, spin-polarised, charged cell): 41 to 53 s each on 4 vCPUs (AMD EPYC), summing to 6.2 min.", "Together these used 25 vCPU-hours."]}}